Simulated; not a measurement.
{"formula": "YPd3Au3", "space_group": "R-3", "property": "band gap", "method": {"name": "HSE06, without phonons or spin–orbit coupling", "program": "dft", "known_error": "In our tests HSE06 closed several narrow gaps, of up to 0.3 eV, and an optical one of 0.75 eV. A zero can also be false where the real crystal has a lower symmetry."}, "values": {"band_gap_eV": 0.0, "band_gap_with_spin_orbit_eV": null}, "structure": {"cell": {"a": 7.686, "c": 14.408}, "sites": [["Y", "6c", 0, 0, 0.2394], ["Pd", "18f", 0.0433, 0.2392, 0.9218], ["Au", "18f", 0.0354, 0.2384, 0.4193]], "relaxed_in": "r²SCAN", "starting_structure": "a calculated one from the Alexandria database"}, "ground_state": {"method": "r²SCAN", "program": "dft", "energy_above_hull_meV_per_atom": 59, "band_gap_eV": 0.0, "band_gap_with_spin_orbit_eV": 0.0, "magnetic_order": "none"}, "notes_on_the_results": {"notes": ["HSE06 with spin–orbit coupling wasn't run, since so plain a metal would have no gap with it either."]}, "run_times": {"this_property": ["HSE06 single point with band energies (14 atoms, 4×4×4 k-mesh, bands at 10 k-points): 1.8 min on 16 vCPUs (Intel Xeon)."]}}